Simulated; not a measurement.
{"formula": "Ag2SnSe3", "space_group": "Cmc2_1", "property": "refractive index and optical absorption", "method": {"name": "r²SCAN+rVV10 by independent particles, moved to HSE06's gap, without excitons, local fields, phonons or spin–orbit coupling", "program": "dft", "known_error": "In our tests on 54 crystals with direct gaps over 1.2 eV, it missed the refractive index measured below the gap by 3% on average, while Abbe numbers were about a quarter too high, and absorption near the edge was often only half the measured."}, "notes": ["The onsets share the error of HSE06's gap. In our tests on 80 compounds of Cu or Ag, HSE06 missed the measured gap by 0.35 eV on average, and was usually too narrow.", "The remaining notes are on the crystal's structure and ground state.", "The ground state's two gaps alone don't show whether spin–orbit coupling has inverted the bands.", "r²SCAN+rVV10 puts Cu's and Ag's filled d levels too high, so such a compound's gap is typically 0.6 to 1.1 eV too narrow, and can close."], "caution": "Some of these results are doubtful; see the notes after them.", "structure": {"cell": {"a": 12.679, "b": 7.399, "c": 6.999}, "sites": [["Ag", "8b", 0.1616, 0.1541, 0], ["Sn", "4a", 0, 0.3306, 0.4714], ["Se", "4a", 0, 0.3363, 0.8489], ["Se", "8b", 0.1675, 0.1778, 0.3722]], "relaxed_in": "r²SCAN+rVV10", "starting_structure": "a calculated one from the Open Quantum Materials Database"}, "values": {"refractive_index_at_long_wavelengths": 3.06, "electronic_permittivity": 9.34, "refractive_index_at_589_nm": 2.72, "refractive_index_at_589_nm_by_polarisation": {"along a": 3.11, "along b": 2.84, "along c": 2.1}, "birefringence_at_long_wavelengths": 0.166, "birefringence_at_589_nm": 1.012, "abbe_number": null, "onset_of_direct_absorption_at_1_per_μm_eV": 0.71, "onset_above_band_gap_eV": 0.02, "onset_of_direct_absorption_at_10_per_μm_eV": 1.71, "direct_absorption_at_589_nm_per_μm": 16, "efficiency_of_an_ideal_solar_cell_0.5_μm_thick_by_direct_absorption_percent": 22.7}, "ground_state": {"method": "r²SCAN+rVV10", "program": "dft", "energy_above_hull_meV_per_atom": 33, "magnetic_order": "none"}, "notes_on_the_results": {"notes": ["Every transition is moved up by 0.52 eV, which makes the least direct gap 0.69 eV, as in HSE06. That is also its band gap.", "The transition across r²SCAN+rVV10's least direct gap, at Γ, is allowed: its Kane energy 2|p|²/m is 3.9 eV, as a mean over polarisations (0.00 along a, 4.5 along b and 7.1 along c). That is summed over the 2 transitions within about 0.03 eV of the lowest.", "Some polarisation reaches 1 per μm at 0.70 eV, and at 0.89 eV all of them do, a spread of 0.20 eV. By axis, it is first reached at 0.89 eV along a, 0.70 eV along b and 0.70 eV along c.", "Up to 8 eV, the mean ε₂, smoothed, has 5 peaks, of which the lowest in energy and the most prominent are 4.8 at 2.0 eV, 5.8 at 2.9 eV, 7.0 at 4.1 eV and 7.6 at 5.2 eV.", "Light of 589 nm lies above the direct gap, so the index there is the real part of a complex one, which we haven't tested and which can change fast with the wavelength. The mean index doesn't rise from 656 nm to 486, where it is 3.06 and 2.96, so it has no Abbe number.", "Sunlight (AM1.5G) offers 60.9 mA/cm² above the band gap of 0.69 eV, of which a film 500 nm thick on a mirror, with no reflection at its front, absorbs 59.3. With only the radiative loss of a perfect absorber with that gap, a film's efficiency would be 22.7%. That is as uncertain as the absorption near the edge.", "The shift exceeds the gap that it corrects, so the strength of the absorption near the edge is uncertain.", "Spin–orbit coupling, which is left out, narrows the least direct gap by 0.08 eV, and may move the onsets by as much.", "The remaining notes are on the crystal's structure and ground state.", "Another structure of this formula, one built by analogy in space group Cc, lies 14 meV per atom below the crystal."]}, "run_times": {"this_property": ["HSE06 single point with band energies, 2 runs (12 atoms, 60 k-points): 3.0 min (bands at 5 k-points) and 4.1 min (bands at 1 k-point) on 16 vCPUs (AMD EPYC).", "HSE06 single point (12 atoms, 60 k-points): 3.3 min on 16 vCPUs (AMD EPYC).", "r²SCAN+rVV10 single point with independent-particle optics, 2 runs (12 atoms, 5×5×5 k-mesh): 91 s (1 k-point for the optics, 16 empty bands) and 25 min (59 empty bands) on 4 vCPUs (AMD EPYC).", "Together these used 4.6 vCPU-hours."]}}